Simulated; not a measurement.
{"formula": "Hg2Cd2ZnTe5", "space_group": "I-4m2", "property": "Seebeck coefficient against doping and temperature", "of": {"carriers": "electrons"}, "method": {"name": "Boltzmann equation at a constant relaxation time, on r²SCAN's bands with spin–orbit coupling and without rVV10", "program": "The DFT code and BoltzTraP2 26.3.1", "known_error": "In our tests on 18 doped crystals with gaps under 1 eV in r²SCAN, it missed 76 measured coefficients by 24 μV/K in the median, and nine in ten by under 100. Our checks add no k-points between the lines that a note describes, so a value can occasionally be off by several times what they show, above all where many bands cross near an edge, as in a supercell."}, "notes": ["The undoped values hang on the gap, and the coefficient above all on the assumption that electrons and holes have the same relaxation time. At 300 K they hold only for a perfect crystal, since a real one's defects can outnumber so few carriers.", "Each mass is that of one parabolic band with as many electrons and the same conductivity or Seebeck coefficient. Those are of the electrons alone, and count the undoped crystal's own among them.", "The values without an axis are for grains of all orientations side by side.", "While one sign of carrier conducts, the coefficient depends on how the relaxation time changes with energy, and not on its length. The second set of values has scattering in proportion to the density of states, which in doped crystals missed measurements by more, nearly always falling short, and sometimes had the wrong sign.", "The highest power factor is sought among the dopings of 10¹⁷ to 10²¹ per cm³ that give the coefficient the carriers' own sign, and leave the Fermi level within 0.5 eV of the gap.", "Doping only moves the Fermi level in the static crystal's bands, which is crude at 10²¹ per cm³. Phonon drag and polarons are left out, and whether the crystal can be so doped or so heated isn't calculated.", "The remaining notes are on the crystal's structure and ground state.", "The ground state's two gaps alone don't show whether spin–orbit coupling has inverted the bands.", "With spin–orbit coupling a gap in r²SCAN+rVV10 is usually too narrow, unless the bands are inverted, so it needn't be nearer the real one than the gap without."], "caution": "Some of these results are doubtful; see the notes after them.", "values": {"net_doping_per_cm3": [1e+18, 1e+19, 1e+20, 1e+21], "seebeck_coefficient_microvolt_per_K": {"300 K": [-119, -43, null, null], "600 K": [-190, -85, null, null], "900 K": [-153, -123, null, null]}, "seebeck_coefficient_with_scattering_by_density_of_states_microvolt_per_K": {"300 K": [-59, -3, null, null], "600 K": [-119, -15, null, null], "900 K": [-115, -36, null, null]}, "seebeck_coefficient_by_axis_microvolt_per_K": {"a": {"300 K": [-118, -42, null, null], "600 K": [-188, -85, null, null], "900 K": [-144, -123, null, null]}, "c": {"300 K": [-121, -43, null, null], "600 K": [-194, -86, null, null], "900 K": [-174, -122, null, null]}}, "conductivity_over_relaxation_time_1e18_per_ohm_m_s": {"300 K": [0.49, 2.9, null, null], "600 K": [0.45, 2.7, null, null], "900 K": [0.82, 2.5, null, null]}, "conductivity_over_relaxation_time_by_axis_1e18_per_ohm_m_s": {"a": {"300 K": [0.51, 3.0, null, null], "600 K": [0.47, 2.8, null, null], "900 K": [0.86, 2.6, null, null]}, "c": {"300 K": [0.45, 2.7, null, null], "600 K": [0.41, 2.5, null, null], "900 K": [0.74, 2.3, null, null]}}, "undoped_seebeck_coefficient_microvolt_per_K": {"300 K": -363, "600 K": -192, "900 K": -139}, "undoped_seebeck_coefficient_with_scattering_by_density_of_states_microvolt_per_K": {"300 K": -411, "600 K": -195, "900 K": -131}, "undoped_seebeck_coefficient_by_axis_microvolt_per_K": {"a": {"300 K": -358, "600 K": -182, "900 K": -125}, "c": {"300 K": -376, "600 K": -213, "900 K": -170}}, "undoped_conductivity_over_relaxation_time_1e18_per_ohm_m_s": {"300 K": 0.0058, "600 K": 0.19, "900 K": 0.69}, "undoped_conductivity_over_relaxation_time_by_axis_1e18_per_ohm_m_s": {"a": {"300 K": 0.0062, "600 K": 0.2, "900 K": 0.73}, "c": {"300 K": 0.0052, "600 K": 0.17, "900 K": 0.61}}, "undoped_carriers_of_each_sign_per_cm3": {"300 K": 8900000000000000.0, "600 K": 3.9e+17, "900 K": 1.9e+18}, "fermi_level_above_the_conduction_band_bottom_eV": {"300 K": [0.07, 0.26, null, null], "600 K": [0.04, 0.24, null, null], "900 K": [0.05, 0.21, null, null]}, "conductivity_mass_in_electron_masses": {"300 K": [0.057, 0.098, null, null], "600 K": [0.07, 0.1, null, null], "900 K": [0.091, 0.12, null, null]}, "seebeck_mass_in_electron_masses": {"300 K": [0.045, 0.067, null, null], "600 K": [0.051, 0.069, null, null], "900 K": [0.062, 0.075, null, null]}, "highest_power_factor_over_relaxation_time_1e10_W_per_m_K2_s": {"300 K": 0.7, "600 K": 2.0, "900 K": 3.8}, "doping_at_that_power_factor_per_cm3": {"300 K": 9e+17, "600 K": 5e+18, "900 K": 2e+19}, "seebeck_coefficient_at_that_power_factor_microvolt_per_K": {"300 K": -128, "600 K": -116, "900 K": -106}, "gap_of_these_bands_eV": 0.25}, "structure": {"cell": {"a": 4.536, "c": 32.356}, "sites": [["Hg", "4e", 0, 0, 0.1985], ["Cd", "4e", 0, 0, 0.4046], ["Zn", "2a", 0, 0, 0], ["Te", "2c", 0, 0.5, 0.25], ["Te", "4f", 0, 0.5, 0.0438], ["Te", "4f", 0, 0.5, 0.6467]], "relaxed_in": "r²SCAN+rVV10", "starting_structure": "a calculated one, made by putting other elements into a structure from the Materials Project or the Crystallography Open Database and relaxing it with the learned potential PET-OMat"}, "ground_state": {"method": "r²SCAN+rVV10", "program": "dft", "energy_above_hull_meV_per_atom": 11, "magnetic_order": "none"}, "notes_on_the_results": {"notes": ["The undoped crystal's own electrons and holes change the coefficient by 10 μV/K or more up to 10¹⁸ per cm³ at 600 K and up to 10¹⁸ at 900 K, and the second set's often at heavier doping and lower temperature too. Those values hang on the gap, and on giving electrons and holes the same relaxation time. r²SCAN usually makes a gap too narrow. HSE06 gives these bands a gap of 0.60 eV.", "The bands have a gap of 0.25 eV, against a gap of 0.49 eV without spin–orbit coupling.", "The sums count the calculated bands' states within 1.2 eV of the band edges, with BoltzTraP2's limit on the Fermi function's argument (fd._FD_XMAX) set to 60. For the second set, our script finds the mean squared velocity at each energy in bins of 0.005 meV, on up to eight randomly shifted k-meshes.", "BoltzTraP2 interpolated the bands from 289 k-points that symmetry leaves distinct, and misses further points near the edges by about 1 meV. The crystal's lattice planes lie up to 16.2 Å apart, so each k-point near a band edge was put on a line of 16 across the zone, at right angles to those planes. As a check, the sums were repeated with lines of half as many, and with a Fourier series that is smoother from one line to the next, and on a coarser mesh of the interpolated bands, each time with other random shifts. That changes the given tables of Seebeck coefficients and conductivities by 1% or less, with a coefficient's size taken as at least 86 μV/K and at most 500.", "A null Seebeck coefficient at one doping is where the Fermi level would lie over 0.5 eV beyond the gap, which wasn't calculated.", "The remaining notes are on the crystal's structure and ground state.", "In r²SCAN+rVV10, a gap as narrow as this crystal's is often half the real one, or less."]}, "run_times": {"this_property": ["r²SCAN single point, 2 runs (10 atoms): 9 s (25 k-points) and 17 s (128 k-points) on 4 vCPUs (AMD EPYC).", "r²SCAN single point with band energies, 2 runs (10 atoms, 81 k-points): 14 s (bands at 3 k-points) and 31 s (bands at 53 k-points) on 4 vCPUs (AMD EPYC).", "r²SCAN+SOC single point with band energies, 5 runs (10 atoms, 81 k-points): from 33 s (bands at 21 k-points) to 6.1 min (bands at 193 k-points) on 16 vCPUs, summing to 9.0 min.", "BoltzTraP2, band interpolation and Boltzmann transport, 4 runs (10 atoms, 12 bands): from 21 s (184 irreducible k-points) to 43 s (289 irreducible k-points) on 4 vCPUs (AMD EPYC), summing to 2.0 min.", "Together these used 2.6 vCPU-hours."]}}